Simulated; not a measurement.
{"formula": "Sm2O2Se", "space_group": "P-3m1", "property": "surface energy and band edges", "of": {"face": "(1 0 -1 0)", "termination": "half a plane of Se, with SmO at 1.14 Å beneath it as cut"}, "method": {"name": "r²SCAN on a slab, with HSE06 for the band edges that are marked so", "program": "our DFT code", "known_error": "In our tests on ten faces, ionisation energies were on average 0.4 eV off in HSE06 and 0.8 in r²SCAN, and up to 1.1 and 1.7 too low (MgO), and seven faces' affinities 0.3 and 0.4 eV off on average, and up to 0.9 and 1.2; the surface energy is untested."}, "notes": ["The cut leaves half of one plane on each side, and a face that ends in a whole plane can have very different values.", "The cut breaks 11.0 Sm–Se (3.03 Å) and 7.3 Sm–O (2.35 Å) bonds per nm², for the two new faces together.", "The band edges leave out the 4f levels of Sm, which may really lie in the gap and set the ionisation energy or the affinity.", "The slab is bare and stoichiometric. A learned potential (PET-OMat) chose its cut and starting positions, from which r²SCAN relaxed it, with its middle held. A reconstruction may have been missed.", "The remaining notes are on the crystal's structure and ground state.", "Sm is calculated as trivalent, with its 4f electrons held in the core, so their moment and levels are left out. Its PAW file is pslibrary's, regenerated with an added f projector that was set by agreement with VASP.", "Sm's empty 4f level may really lie below the conduction band, and narrow the gap.", "The gap in r²SCAN is usually too narrow, unless a real 4f level lies inside it."], "caution": "The crystal's structure or ground state is in some doubt; see the notes after the results.", "values": {"surface_energy_J_per_m2": 1.13, "ionisation_energy_eV": 5.74, "electron_affinity_eV": 3.25, "ionisation_energy_hse06_eV": 6.05, "electron_affinity_hse06_eV": 2.94, "gap_at_face_eV": 2.5, "tensile_surface_stress_averaged_over_directions_N_per_m": -0.1, "outer_atoms_move_out_from_slab_middle_A": {"Se": 0.15}}, "structure": {"cell": {"a": 3.935, "c": 6.943}, "sites": [["Sm", "2d", "1/3", "2/3", 0.2895], ["O", "2d", "1/3", "2/3", 0.6254], ["Se", "1a", 0, 0, 0]], "relaxed_in": "r²SCAN", "starting_structure": "a measured one from the Crystallography Open Database", "slab": {"atoms": 70, "thickness_A": 23.9, "surface_cell": {"a": 6.94, "b": 7.87, "gamma": 90.0}}}, "ground_state": {"method": "r²SCAN", "program": "our DFT code", "energy_above_hull_meV_per_atom": 0, "magnetic_order_without_4f_moments": "none"}, "notes_on_the_results": {"notes": ["The remaining notes are on the crystal's structure and ground state.", "Learned potentials relaxed some other structures of this formula and put them higher, and DFT didn't calculate them, so one may still be lower."]}, "run_times": {"this_property": ["The learned potential PET-OMat, first guess at the structure, which DFT may not use (5 atoms): 9 s on 4 vCPUs (AMD EPYC).", "The learned potential PET-OMat, screening and relaxations of candidate slabs, 3 runs (at most 128 atoms): from 20 s (1 face) to 97 s (12 faces) on 16 vCPUs (Intel Xeon), summing to 2.7 min.", "Our DFT code, r²SCAN relaxation in a fixed cell, 4 runs (cell with vacuum): from 21 s (25 atoms, 15 k-points, 5 steps) to 54 s (70 atoms, 9 k-points, 6 steps) on 16 vCPUs (AMD EPYC), summing to 2.4 min.", "Our DFT code, r²SCAN relaxation in a fixed cell, 2 runs (25 k-points, cell with vacuum): 10 s (10 atoms, 4 steps) and 12 s (15 atoms, 2 steps) on 4 vCPUs (Intel Xeon).", "Our DFT code, r²SCAN single point, 8 runs: from 6 s (10 atoms, 16 k-points, cell with vacuum) to 39 s (25 atoms, 18 k-points, cell with vacuum) on 4 vCPUs (Intel Xeon), summing to 2.0 min.", "Our DFT code, r²SCAN single point, 4 runs (cell with vacuum): from 12 s (50 atoms, 4 k-points) to 32 s (70 atoms, 9 k-points) on 16 vCPUs, summing to 90 s.", "Our DFT code, r²SCAN single point with band energies, 2 runs (cell with vacuum): 39 s (35 atoms, 18 k-points, bands at 32 k-points) and 64 s (70 atoms, 9 k-points, bands at 20 k-points) on 16 vCPUs (AMD EPYC).", "Our DFT code, r²SCAN single point with band energies, 3 runs: from 5 s (5 atoms, 144 k-points, bands at 1 k-point) to 17 s (15 atoms, 36 k-points, bands at 16 k-points, cell with vacuum) on 4 vCPUs (Intel Xeon), summing to 27 s.", "Our DFT code, HSE06 single point, 4 runs: from 13 s (5 atoms, 144 k-points) to 29 min (50 atoms, 4 k-points, cell with vacuum) on 16 vCPUs, summing to 37 min.", "Together these used 12 vCPU-hours.", "These runs were for 3 cuts of its faces together."]}}